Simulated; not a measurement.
{"formula": "Mn6(PO4)4·H2O", "space_group": "Cc", "property": "band gap and magnetic moments under pressure", "method": {"name": "r²SCAN+U (U = 1.7 eV on Mn), from cells of slightly less and more volume with the shape and atoms relaxed, at 0 K", "program": "dft", "known_error": "In our tests of r²SCAN on nine mostly stiff crystals without moments, the gap's dE/d ln V was on average 1.0 eV from the measured one and its dE/dP 7 meV per GPa, though a soft crystal's error per GPa can be many times that, and those tests say nothing of a magnet's slopes."}, "notes": ["The remaining notes are on the crystal's structure and ground state.", "In our tests on oxides of divalent Mn or Ni, the gap in r²SCAN with a U was mostly too narrow, by up to 1.8 eV.", "r²SCAN+U can choose the wrong magnetic order, or give one to a crystal that really has none."], "caution": "Some of these results are doubtful; see the notes after them.", "values": {"gap_slope_with_pressure_meV_per_GPa": -4.6, "gap_slope_with_log_volume_eV": 0.48, "least_direct_gap_slope_with_log_volume_eV": 0.02, "log_moment_slope_with_log_volume": 0.05, "hydrostatic_bulk_modulus_GPa": 104}, "structure": {"cell": {"a": 9.342, "b": 17.477, "c": 8.159, "beta": 92.68}, "sites": [["Mn", "4a", 0, 0.084, 0], ["Mn", "4a", 0.03, 0.4147, 0.0354], ["Mn", "4a", 0.2089, 0.1194, 0.3592], ["Mn", "4a", 0.2547, 0.2976, 0.586], ["Mn", "4a", 0.2947, 0.1877, 0.9322], ["Mn", "4a", 0.357, 0.6276, 0.6222], ["H", "4a", 0.527, 0.0771, 0.8873], ["H", "4a", 0.5107, 0.0748, 0.0751], ["P", "4a", 0.0793, 0.2546, 0.2341], ["P", "4a", 0.1769, 0.0506, 0.6697], ["P", "4a", 0.2515, 0.4687, 0.7699], ["P", "4a", 0.4725, 0.2396, 0.2882], ["O", "4a", 0.0589, 0.0835, 0.5496], ["O", "4a", 0.1011, 0.4971, 0.7115], ["O", "4a", 0.1255, 0.1855, 0.1292], ["O", "4a", 0.1369, 0.2587, 0.7881], ["O", "4a", 0.1386, 0.3307, 0.1725], ["O", "4a", 0.1425, 0.2356, 0.4071], ["O", "4a", 0.149, 0.0355, 0.1883], ["O", "4a", 0.1774, 0.0893, 0.8389], ["O", "4a", 0.2333, 0.4256, 0.9327], ["O", "4a", 0.3127, 0.412, 0.6441], ["O", "4a", 0.3175, 0.0657, 0.584], ["O", "4a", 0.3563, 0.464, 0.297], ["O", "4a", 0.407, 0.2531, 0.1134], ["O", "4a", 0.4149, 0.2392, 0.7354], ["O", "4a", 0.4157, 0.3072, 0.3901], ["O", "4a", 0.4249, 0.161, 0.3524], ["O", "4a", 0.4899, 0.1064, 0.9774]], "relaxed_in": "r²SCAN+U (U = 1.7 eV on Mn)", "starting_structure": "a measured one from the Crystallography Open Database"}, "ground_state": {"method": "r²SCAN+U", "program": "dft", "energy_above_hull_meV_per_atom": 0, "band_gap_eV": 3.62, "magnetic_order": "antiferromagnetic"}, "notes_on_the_results": {"notes": ["With 2% less and more volume (steps of 0.02 in ln V), and the shape and atoms relaxed, in the same magnetic order, the pressure changes by +2.17 and −1.99 GPa, which is a bulk modulus of 104 GPa. Each 1% of volume changes a by 0.32%, b by 0.31% and c by 0.37%, and the angles too.", "The r²SCAN+U gap changes by −12 meV when squeezed and by +8 meV when stretched, so dE/d ln V is 0.48 eV and dE/dP is −4.6 meV per GPa.", "The least direct gap changes by −3 meV when squeezed and by −3 meV when stretched, so its dE/d ln V is 0.02 eV and its dE/dP is −0.2 meV per GPa. The two sides differ, so that slope is rough.", "The integral of the spin density's size, which is 1.02 μB per atom, changes by −0.11% when squeezed and by +0.11% when stretched, so d ln m/d ln V is 0.05.", "A slope of under 1 eV in the volume is within the method's error, so even its sign is unsure."]}, "run_times": {"this_property": ["r²SCAN+U relaxation in a fixed cell, 7 runs (58 atoms, 64 k-points, spin-polarised): from 4.8 min (7 steps) to 17 min (6 steps) on 16 vCPUs, summing to 61 min.", "r²SCAN+U single point with band energies, 3 runs (58 atoms, 64 k-points, spin-polarised): from 87 s (bands at 34 k-points) to 4.0 min (bands at 64 k-points) on 16 vCPUs, summing to 8.1 min.", "Together these used 18 vCPU-hours."]}}